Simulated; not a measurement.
{"formula": "Ag5V12O32", "space_group": "Cm", "property": "band gap", "method": {"name": "HSE06, without phonons or spin–orbit coupling", "program": "dft", "known_error": "In our tests HSE06 left no gap in two magnets that are measured to have one of about 1 eV or more."}, "notes": ["The calculation keeps the crystal's symmetry, so it could miss a gap that needs orbitals or charges to order, or atoms to pair.", "The remaining notes are on the crystal's structure and ground state.", "r²SCAN+U can choose the wrong magnetic order, or give one to a crystal that really has none."], "caution": "Some of these results are doubtful; see the notes after them.", "values": {"band_gap_eV": 0.0, "sizes_of_the_largest_moments_within_atomic_spheres_μB": {"V": 0.25}}, "structure": {"cell": {"a": 14.934, "b": 7.168, "c": 12.103, "beta": 107.42}, "sites": [["Ag", "2a", 0, 0, 0], ["Ag", "2a", 0.1428, 0, 0.3435], ["Ag", "2a", 0.5025, 0, 0.0018], ["Ag", "4b", 0.3197, 0.2518, 0.6421], ["V", "2a", 0.249, 0, 0.8602], ["V", "2a", 0.2798, 0, 0.1269], ["V", "2a", 0.3622, 0, 0.4049], ["V", "2a", 0.7496, 0, 0.8622], ["V", "2a", 0.7786, 0, 0.131], ["V", "2a", 0.8573, 0, 0.4027], ["V", "4b", 0.0407, 0.2494, 0.5146], ["V", "4b", 0.0715, 0.2502, 0.7821], ["V", "4b", 0.4602, 0.2493, 0.2378], ["O", "2a", 0.0028, 0, 0.4942], ["O", "2a", 0.1103, 0, 0.7825], ["O", "2a", 0.1715, 0, 0.0525], ["O", "2a", 0.2648, 0, 0.2789], ["O", "2a", 0.3079, 0, 0.7665], ["O", "2a", 0.3153, 0, 0.5108], ["O", "2a", 0.331, 0, 0.9946], ["O", "2a", 0.4296, 0, 0.2489], ["O", "2a", 0.5026, 0, 0.4925], ["O", "2a", 0.6105, 0, 0.7834], ["O", "2a", 0.6717, 0, 0.0511], ["O", "2a", 0.7623, 0, 0.279], ["O", "2a", 0.8086, 0, 0.7685], ["O", "2a", 0.8134, 0, 0.5105], ["O", "2a", 0.8312, 0, 0.9957], ["O", "2a", 0.9294, 0, 0.2479], ["O", "4b", 0.0057, 0.2501, 0.1316], ["O", "4b", 0.0125, 0.2498, 0.8756], ["O", "4b", 0.0579, 0.248, 0.3635], ["O", "4b", 0.1488, 0.2479, 0.5904], ["O", "4b", 0.2101, 0.2496, 0.86], ["O", "4b", 0.3183, 0.2501, 0.1493], ["O", "4b", 0.3917, 0.2503, 0.3951], ["O", "4b", 0.4896, 0.249, 0.6478]], "relaxed_in": "r²SCAN+U (U = 1 eV on V)", "starting_structure": "a calculated one from the Materials Project"}, "ground_state": {"method": "r²SCAN+U", "program": "dft", "energy_above_hull_meV_per_atom": 1, "band_gap_eV": 0.0, "magnetic_order": "ferromagnetic", "kind_of_order_is_decided_in_this_method": false}, "notes_on_the_results": {"notes": ["It isn't counted as a half-metal in HSE06: the minority spin has a gap of 1.63 eV, but the Fermi level lies at or beyond its upper edge.", "HSE06's run for the gap ends with other moments than the ground state's: the net moment per formula unit goes from 1.00 to 0.33 μB.", "The remaining notes are on the crystal's structure and ground state.", "The magnetic order is undecided, since the lowest states are too close to rank with confidence.", "The ground state's Fermi level lies about 0.3 eV above a gap of about 0.8 eV, with 1 electron between them for every 49 atoms.", "The crystal comes out as a metal with its U, which suits insulators: a U favours moments, and an order of charges or orbitals that would open a gap can be missed."]}, "run_times": {"this_property": ["HSE06 single point with band energies, 2 runs (49 atoms, 15 k-points, bands at 10 k-points, spin-polarised): 24 to 34 min each on 32 vCPUs (AMD EPYC).", "PBEsol+U single point, 2 runs (49 atoms, 4 k-points, spin-polarised): 33 to 78 s each on 4 vCPUs.", "PBEsol+U search for the lowest filling of the orbitals (49 atoms, 4 k-points, spin-polarised, light settings): 2.0 min on 4 vCPUs (Intel Xeon Platinum 8488C).", "Together these used 32 vCPU-hours."]}}